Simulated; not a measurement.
{"formula": "Pd4Pt3Au2", "space_group": "C2/m", "property": "electric field gradients and quadrupole couplings", "method": {"name": "r²SCAN", "program": "our DFT code", "known_error": "These runs use our DFT code's usual PAW data, as the ground state did."}, "notes": ["The gradients are for atoms at rest. Vzz is the tensor's principal value of largest size. A coupling is the size of eQVzz/h, for the isotope's tabulated quadrupole moment Q (Stone, IAEA, INDC(NDS)-0833, 2021). A site's number counts its element's sites in the structure's order.", "Spin–orbit coupling is left out, which can move the gradients at and beside Pt and Au. In our tests it moved some heavy elements' by next to nothing, and Bi's in Bi₂Se₃ by over half.", "The gradients are those of the magnetic state, whose order, uneven filling of the orbitals or slight distortion can give a site a gradient or an asymmetry that the structure's symmetry forbids. Where it makes a site's atoms differ, the largest is given. An NQR line leaves out the hyperfine field of that order, which would split it."], "caution": "Some of these results are doubtful; see the notes after them.", "structure": {"cell": {"a": 14.55, "b": 2.776, "c": 7.697, "beta": 114.93}, "sites": [["Pd", "4i", 0.1859, 0, 0.3341], ["Pd", "4i", 0.4806, 0, 0.669], ["Pt", "2a", 0, 0, 0], ["Pt", "4i", 0.1458, 0, 0.6567], ["Au", "4i", 0.3343, 0, 0.0013]], "relaxed_in": "r²SCAN", "starting_structure": "a calculated one from the Alexandria database"}, "values": {"sites": {"Pd1": {"Vzz_1e21_V_per_m2": -2.34, "asymmetry": 0.17, "isotope": "105Pd", "quadrupole_coupling_size_MHz": 37.3, "highest_NQR_line_MHz": 11.1}, "Pd2": {"Vzz_1e21_V_per_m2": -0.92, "asymmetry": 0.31, "isotope": "105Pd", "quadrupole_coupling_size_MHz": 14.7, "highest_NQR_line_MHz": 4.33}, "Pt1": {"Vzz_1e21_V_per_m2": -5.34, "asymmetry": 0.06}, "Pt2": {"Vzz_1e21_V_per_m2": -5.5, "asymmetry": 0.54}, "Au": {"Vzz_1e21_V_per_m2": -2.25, "asymmetry": 0.85, "Vzz_axis": "along a", "isotope": "197Au", "quadrupole_coupling_size_MHz": 29.8, "highest_NQR_line_MHz": 16.6}}}, "ground_state": {"method": "r²SCAN", "program": "our DFT code", "energy_above_hull_meV_per_atom": 103, "magnetic_order": "ferromagnetic", "kind_of_order_is_decided_in_this_method": false}, "notes_on_the_results": {"notes": ["By Löwdin's projections in our DFT code, Au's d orbitals hold 9.71 electrons, and dxy + dx²−y² − (dxz + dyz)/2 − dz² is +0.01, with z along the axis of Vzz. These counts move charge from anions to cations, so they compare only between sites with like neighbours, and to about 0.03 electron. A positive imbalance makes Vzz more positive, but uneven p orbitals, which aren't counted, often outweigh it.", "The gradient at Pd1, Pd2, Pt1 and Pt2 is what is left of large parts that cancel. In our repeats of gradients over 0.3 × 10²¹ V/m² that passed our other checks, our DFT code's and VASP's sizes differed by over a quarter at 3 of 36 sites of Pd.", "The gradient at Au is less sure than the known error says. Those of linear gold(I) were 11 to 38% too small, and those of square-planar gold(III) up to 1.9 mm/s off, most of all where the measured one is near zero.", "At Pd1, Pd2, Pt1 and Pt2, a coarser mesh of k-points may change the gradient by up to a quarter, or by 0.04 × 10²¹ V/m² where it is small.", "We haven't compared a gradient at Pt1 and Pt2 with measurement, so the known error doesn't cover it.", "Where the asymmetry is near 1, Vzz's sign and axis say little.", "The remaining notes are on the crystal's structure and ground state.", "The magnetic order is undecided, since the lowest states are too close to rank with confidence. DFT often gives a metal weak moments that the real one lacks, so this one's may not be real.", "The moments vanish in a run with spin–orbit coupling, so the magnetic order that is given may exist only without it."]}, "run_times": {"this_property": ["Our DFT code, r²SCAN single point with electric field gradients (9 atoms, 2,700 k-points, spin-polarised): 89 s on 16 vCPUs (AMD EPYC).", "Our DFT code, r²SCAN single point with electric field gradients on a coarser k-mesh as a check (9 atoms, 1,344 k-points, spin-polarised): 1.8 min on 16 vCPUs (Intel Xeon).", "Our DFT code, r²SCAN single point (9 atoms, 648 k-points, spin-polarised): 30 s on 16 vCPUs (AMD EPYC).", "Together these used 60 vCPU-minutes."]}}